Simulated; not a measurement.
{"formula": "K3Pt2O4", "space_group": "Cmcm", "property": "dielectric response", "method": {"name": "PBEsol+U (U = 2.5 eV on Pt) perturbation theory, at 0 K", "program": "dft", "known_error": "In our tests of PBEsol on magnetic insulators, nearly all with a U, the electronic permittivity was typically 17% above the measured one (17 crystals, whose mean errors ran from 5 to 40%), and the static one typically 15% off, mostly too high, and at worst by about 43% (19, many measured at room temperature), but no tested crystal had a moment on a 4d or 5d metal."}, "notes": ["The values leave out spin–orbit coupling.", "The remaining notes are on the crystal's structure and ground state.", "The ground state's two gaps alone don't show whether spin–orbit coupling has inverted the bands.", "r²SCAN can choose the wrong magnetic order, or give one to a crystal that really has none."], "caution": "The crystal's structure or ground state is in some doubt; see the notes after the results.", "values": {"static_permittivity": null, "electronic_permittivity": null, "ionic_permittivity": null, "refractive_index": null, "principal_refractive_indices": null, "birefringence": null, "reflectance_below_the_gap": null, "electronic_polarisability_Å3_per_formula_unit": null, "static_permittivity_tensor": null, "electronic_permittivity_tensor": null, "born_charges_e": null, "infrared_active_frequencies_cm-1": null, "permittivity_that_each_adds": null, "other_optical_frequencies_cm-1": null, "highest_polar_longitudinal_frequency_cm-1": null}, "structure": {"cell": {"a": 6.06, "b": 9.278, "c": 11.522}, "sites": [["K", "4c", 0, 0.2825, 0.25], ["K", "8f", 0, 0.354, 0.5666], ["Pt", "4a", 0, 0, 0], ["Pt", "4c", 0, 0.9163, 0.25], ["O", "16h", 0.2094, 0.0878, 0.6139]], "relaxed_in": "r²SCAN", "starting_structure": "a measured one from the Crystallography Open Database"}, "ground_state": {"method": "r²SCAN", "program": "dft", "energy_above_hull_meV_per_atom": 0, "magnetic_order": "ferromagnetic", "kind_of_order_is_decided_in_this_method": false}, "notes_on_the_results": {"notes": ["No permittivity is given. In r²SCAN the gap is under 0.3 eV, so the crystal was relaxed again in PBEsol+U, with a U of 2.5 eV on Pt. These results are for that crystal, and the structure that is given is the one from which it began. The new cell is 1.2% smaller, and its gap on the k-mesh is 0.03 eV. In PBEsol+U the crystal has no gap, so it screens a steady field completely.", "The remaining notes are on the crystal's structure and ground state.", "The magnetic order is undecided, since the lowest states are too close to rank with confidence.", "In r²SCAN, a gap as narrow as this crystal's is often half the real one, or less."]}, "run_times": {"this_property": ["PBEsol+U single point, 4 runs (18 atoms, spin-polarised): from 10 s (18 k-points, light settings) to 24 s (32 k-points) on 4 vCPUs (AMD EPYC), summing to 62 s.", "PBEsol+U single point (18 atoms, 288 k-points, spin-polarised): 18 s on 16 vCPUs (AMD EPYC).", "PBEsol+U search for the lowest filling of the orbitals, 2 runs (18 atoms, 12 k-points, spin-polarised, light settings): 10 to 24 s each on 4 vCPUs (AMD EPYC).", "PBEsol+U relaxation (18 atoms, 120 k-points, spin-polarised, 5 steps): 27 s on 16 vCPUs (AMD EPYC).", "PBEsol+U single point with band energies, 4 runs (18 atoms, 288 k-points, spin-polarised): from 19 s (bands at 11 k-points) to 39 s (bands at 147 k-points) on 16 vCPUs (AMD EPYC), summing to 1.8 min.", "Together these used 47 vCPU-minutes."]}}